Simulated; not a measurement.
{"formula": "RbPaO2S", "space_group": "P4mm", "property": "refractive index and optical absorption", "method": {"name": "r²SCAN with spin–orbit coupling, by independent particles, with the shift that would give HSE06's gap without the coupling, and without excitons, local fields or phonons", "program": "dft", "known_error": "In our tests it missed 15 measured gaps of compounds of Tl, Pb or Bi by 0.4 eV on average, mostly too low, and eight refractive indices were 4% too high."}, "notes": ["Each transition is smeared by 0.1 eV, which limits how well an onset is placed.", "r²SCAN misplaces the f levels of Pa, so the transitions from or to them are unreliable.", "The remaining notes are on the crystal's structure and ground state.", "Few compounds of Pa have been made, so a missing competing phase is likelier than usual.", "Where empty 5f levels set the gap, that in r²SCAN can be far narrower than a hybrid functional's, and we haven't tested it against measurement.", "With spin–orbit coupling a gap in r²SCAN is usually too narrow, so it needn't be nearer the real one than the gap without."], "values": {"refractive_index_at_long_wavelengths": 2.14, "electronic_permittivity": 4.58, "refractive_index_at_589_nm": 2.24, "refractive_index_at_589_nm_by_polarisation": {"across c": 2.11, "along c": 2.46}, "birefringence_at_long_wavelengths": 0.264, "birefringence_at_589_nm": 0.349, "abbe_number": 14, "onset_of_direct_absorption_at_1_per_μm_eV": 3.2, "onset_above_band_gap_eV": 0.2, "onset_of_direct_absorption_at_10_per_μm_eV": 3.58, "direct_absorption_at_589_nm_per_μm": 0, "efficiency_of_an_ideal_solar_cell_0.5_μm_thick_by_direct_absorption_percent": 2.5}, "structure": {"cell": {"a": 4.351, "c": 5.455}, "sites": [["Rb", "1a", 0, 0, 0], ["Pa", "1b", 0.5, 0.5, 0.4434], ["O", "2c", 0.5, 0, 0.4283], ["S", "1b", 0.5, 0.5, 0.9358]], "relaxed_in": "r²SCAN", "starting_structure": "a calculated one from the Alexandria database"}, "ground_state": {"method": "r²SCAN", "program": "dft", "energy_above_hull_meV_per_atom": 55, "magnetic_order": "none"}, "notes_on_the_results": {"notes": ["Every transition is moved up by 1.04 eV, which without the coupling would make the least direct gap 3.43 eV, as in HSE06. The coupling narrows r²SCAN's least direct gap by 0.23 eV, to 2.17 eV, which the shift makes 3.20 eV. It narrows r²SCAN's band gap by 0.43 eV, and the same change turns the 3.43 eV in HSE06 into 3.01 eV.", "The polarisations' onsets lie close together: their spread, from where one reaches 1 per μm to where all do, is 0.06 eV.", "Up to 10 eV, the mean ε₂, smoothed by 0.1 eV, has peaks of 3.4 at 4.5 eV, 3.5 at 6.0 eV, 5.2 at 7.4 eV and 5.4 at 8.2 eV.", "Sunlight (AM1.5G) offers 1.8 mA/cm² above the band gap of 3.01 eV, of which a film 500 nm thick on a mirror, with no reflection at its front, absorbs 1.0 by direct transitions. With only the radiative loss of a perfect absorber with that gap, a film's efficiency would be 2.5%.", "Without the coupling, by the same functional and shift, absorption would reach 1 per μm at 3.43 eV, which is at its band gap of 3.43 eV; the spread between polarisations would be 0.10 eV; the index at 589 nm would be 2.24; the Abbe number would be 14.6; a film's efficiency would be 1.5%."]}, "run_times": {"this_property": ["r²SCAN single point (5 atoms, 96 k-points): 7 s on 4 vCPUs (Intel Xeon).", "HSE06 single point with band energies (5 atoms, 108 k-points, bands at 4 k-points): 35 s on 16 vCPUs (Intel Xeon).", "r²SCAN+SOC single point with band energies (5 atoms, 96 k-points, with a search for the band edges over many further k-points): 8 s on 16 vCPUs (Intel Xeon).", "r²SCAN+SOC single point with independent-particle optics (5 atoms, 245 k-points, 52,920-point k-mesh for the optics, 66 empty bands): 27 min on 32 vCPUs (Intel Xeon).", "r²SCAN single point with independent-particle optics (5 atoms, 245 k-points, 52,920-point k-mesh for the optics, 53 bands): 2.5 min on 16 vCPUs (Intel Xeon).", "r²SCAN single point with independent-particle optics (5 atoms, 150 k-points, 75-point k-mesh for the optics, 53 bands, k·p interpolation between the k-points): 29 s on 4 vCPUs (Intel Xeon).", "Together these used 15 vCPU-hours."]}}